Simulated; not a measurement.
{"title": "Zn(CH₃)₂(g) → ZnCH₃* + CH₃*, at two bonded surface atoms (bare Ga and bare Sb) on GaSb(110)", "sort": "dissociative adsorption", "process": "epitaxy on GaSb from the vapour, or its doping, pretreatment or contamination", "equation": "Zn(CH₃)₂(g) → ZnCH₃* + CH₃*", "surface": "GaSb(110): unreconstructed, and the face of cleavage rather than the usual one of growth. It is clean. The site is two bonded surface atoms (Ga and Sb), which are bare. In the equation, * marks a group on the surface.", "molecules": ["dimethylzinc"], "series": [{"series": "dissociative adsorption, as the crystal changes (reaction: Zn(CH₃)₂(g) → ZnCH₃* + CH₃*; face: (110); cover of the other sites: none; site: two bonded surface atoms)", "what_changes": "the crystal", "here": "GaSb, at two bonded surface atoms (bare Ga and bare Sb)"}, {"series": "dissociative adsorption, as the reaction changes (crystal: GaSb; face: (110); cover of the other sites: none; at two bonded surface atoms (bare Ga and bare Sb))", "what_changes": "the reaction", "here": "Zn(CH₃)₂(g) → ZnCH₃* + CH₃*"}], "method": {"slab": "The slab has 5 atomic layers, and was built at the bulk's r²SCAN+rVV10 lattice constants. Its lowest layer is held, as is the underside's ending of H. The top's reconstruction and cover were chosen, and weren't tested against others. For this record DFT relaxed all but the 24 held atoms of the slab's 72 (Ga₃₀Sb₃₀H₁₂), in a periodic cell of 12.95 by 12.21 Å at 90° (1.58 nm²) that is 27.5 Å high.", "dft": "Plane-wave PAW DFT in our DFT code, with a cutoff of 510 eV (around which the plane waves fade out), a 2×2 mesh of k-points shifted from Γ by 0.5 and 0.5 of a step, Gaussian smearing of 0.02 eV and a dipole correction. Each gas is one molecule in a box, at the same cutoff. Structures were converged on r²SCAN+rVV10's own forces, to 0.03 eV/Å unless a doubt says otherwise, by our optimiser, in which a learned potential only chooses the next point. Each energy is then a single point with a search for lower electronic states, magnetic ones included. The values in HSE06-D3(BJ), rev-vdW-DF2, RPBE and ωB97M-V are such single points on r²SCAN+rVV10's structures, and not those methods' own minima or saddles. RPBE has no dispersion term, so can put a state that dispersion binds, as it does a large adsorbed molecule, far too high.", "search": "Paths were searched with the potential PET-MAD (PET-MAD-S 1.6, learned from r²SCAN without spin), with D3(BJ) added. From 2 choices of reacting atoms it relaxed 100 poses with the bonds half made, tried to climb from 16 of them to saddles, and drove the bonds from 10 other starts, and found 16 paths, repeats included. The choices were of these sorts: ZnCH₃ goes to the Ga atom and CH₃ to the Sb atom; ZnCH₃ goes to the Sb atom and CH₃ to the Ga atom. One of the lowest paths was then tried in DFT. Each saddle has a negative curvature in DFT, and was followed down on both sides. A lower path, or another reaction altogether, may exist. Any barrier between the gas and the path's start wasn't searched for in DFT.", "zero_point_terms": "They are harmonic, from the vibrations of 15 atoms at and around the reacting bonds, with all the others held. Each is for r²SCAN+rVV10's own states, and needn't suit a method whose value is between others.", "warnings": "The optimiser's points go through the program's interface for dynamics, which can warn of a trajectory's energy whenever the search jumps to an unrelated structure. A real change of electronic state at a given structure shows against its single point, and is then listed as a doubt."}, "known_errors": ["This sort of step missed our check against measurements. Against 3 measured activation energies of hydrides' and HCl's sticking on Si(001) and Ge(001), with zero-point terms added and the lowest of our mechanisms for each, r²SCAN+rVV10 was off by 0.33 eV on average (98% of their mean size), and too low in each. On the same structures the error was 0.26 eV (77%) in HSE06-D3(BJ), 0.21 eV (62%) in rev-vdW-DF2, 0.19 eV (57%) in RPBE. An apparent activation energy of sticking is only a rough measure of the saddle's energy from the gas.", "In 94 random steps of this kind, a second search with two to four times the tries found a path more than 0.1 eV lower, or one with no barrier, in 6, where barriers averaged 1.0 eV. Six slower ones hadn't ended, and neither search can find a mechanism that wasn't among its routes.", "On our structures, mostly of non-metals, VASP's single points repeated 133 of r²SCAN+rVV10's barriers to 0.008 eV on average (1% of their mean size), and 159 reaction energies to 0.012 eV (1%). A finer k-mesh moved such values by under 0.01 eV on average (under 1%), and by 0.17 eV at most.", "Energies are electronic ones, extrapolated to no smearing, with no zero-point, thermal or entropy terms and no spin–orbit coupling. They hold for this slab and coverage, and the slab's size wasn't varied for this case."], "reacting_bonds": {"site_and_mechanism": "ZnCH₃ goes to the Sb atom and CH₃ to the Ga atom", "bonds_to_form": ["Zn73–Sb4", "C74–Ga8"], "bonds_to_break": ["Zn73–C74"]}, "outcome": "One saddle was found on the path.", "values": [{"quantity": "barrier", "definition": "The energy of the saddle less that of the adsorbed complex. The path itself starts 0.19 eV above the latter, and no barrier between those two was calculated.", "eV": {"r²SCAN+rVV10": 0.21, "HSE06-D3(BJ)": 0.26, "rev-vdW-DF2": 0.34, "RPBE": 0.16, "ωB97M-V": 0.37}, "agreement": "The slab's 4 methods with dispersion span 0.16 eV, or 76% of r²SCAN+rVV10's value.", "zero_point_term_to_add_eV": {"r²SCAN+rVV10": 0.01}}, {"quantity": "saddle's energy from the gas", "definition": "The energy of the saddle less that of the reactants apart. It's negative where the saddle lies below the gas's level.", "eV": {"r²SCAN+rVV10": -0.48, "HSE06-D3(BJ)": -0.58, "rev-vdW-DF2": -0.15, "RPBE": 0.49, "ωB97M-V": -0.4}, "agreement": "The slab's 4 methods with dispersion agree on the sign, and span 0.43 eV, or 90% of r²SCAN+rVV10's value. RPBE, without dispersion, has the opposite sign to r²SCAN+rVV10.", "zero_point_term_to_add_eV": {"r²SCAN+rVV10": 0.03}}, {"quantity": "reverse barrier", "definition": "The energy of the saddle less that of the path's end.", "eV": {"r²SCAN+rVV10": 0.71, "HSE06-D3(BJ)": 0.84, "rev-vdW-DF2": 0.78, "RPBE": 0.73, "ωB97M-V": 0.9}, "agreement": "The slab's 4 methods with dispersion span 0.19 eV, or 27% of r²SCAN+rVV10's value.", "zero_point_term_to_add_eV": {"r²SCAN+rVV10": -0.02}}, {"quantity": "largest rise", "definition": "Each method's own largest rise from one state to a later one, between the reactants and the products, among the states that it calculated. In r²SCAN+rVV10 it's from the adsorbed complex to the saddle.", "eV": {"r²SCAN+rVV10": 0.21, "HSE06-D3(BJ)": 0.26, "rev-vdW-DF2": 0.34, "RPBE": 0.49, "ωB97M-V": 0.37}, "agreement": "The slab's 4 methods with dispersion span 0.16 eV, or 76% of r²SCAN+rVV10's value.", "zero_point_term_to_add_eV": {"r²SCAN+rVV10": 0.01}}, {"quantity": "adsorption energy", "definition": "The energy of the adsorbed complex less that of the reactants apart. It's negative where the gas binds, before it reacts. Only places near the reacting sites were searched.", "eV": {"r²SCAN+rVV10": -0.7, "HSE06-D3(BJ)": -0.85, "rev-vdW-DF2": -0.49, "RPBE": 0.33, "ωB97M-V": -0.77}, "agreement": "The slab's 4 methods with dispersion agree on the sign, and span 0.36 eV, or 51% of r²SCAN+rVV10's value. RPBE, without dispersion, has the opposite sign to r²SCAN+rVV10.", "zero_point_term_to_add_eV": {"r²SCAN+rVV10": 0.01}}, {"quantity": "reaction energy", "definition": "The energy of the path's end less that of the reactants apart. It's negative where the step releases energy. The product is the minimum in which this path ends, and may not be the lowest.", "eV": {"r²SCAN+rVV10": -1.2, "HSE06-D3(BJ)": -1.43, "rev-vdW-DF2": -0.93, "RPBE": -0.24, "ωB97M-V": -1.29}, "agreement": "The slab's 4 methods with dispersion agree on the sign, and span 0.50 eV, or 42% of r²SCAN+rVV10's value. RPBE, without dispersion, has the same sign as r²SCAN+rVV10.", "zero_point_term_to_add_eV": {"r²SCAN+rVV10": 0.05}}], "rate_constants": {"about": "log₁₀ of rates in s⁻¹ over one saddle at one site, by harmonic transition-state theory. Each takes its method's energies, and r²SCAN+rVV10's quantum vibrations of the atoms that the zero-point terms cover, with those under 50 cm⁻¹ raised to that. The spread is that of the methods with dispersion. It isn't the whole error, since tunnelling, other paths, anharmonic motion and the other atoms' entropy are left out. None is given where a barrier is too low for the theory, or from a molecule that the method binds by under 3kT. They haven't been checked against measurements, and aren't rates of growth or etching.", "tables": [{"of": "From the gas over the saddle. It's for a free site and an ideal gas at 1 Torr, and holds while adsorbed molecules mostly desorb again. None is given where they would mostly fill the site.", "rates": [{"celsius": 400, "log10_per_second": {"r²SCAN+rVV10": null, "HSE06-D3(BJ)": null, "rev-vdW-DF2": 2.4, "RPBE": -2.4, "ωB97M-V": 4.2}}, {"celsius": 550, "log10_per_second": {"r²SCAN+rVV10": 4.4, "HSE06-D3(BJ)": null, "rev-vdW-DF2": 2.3, "RPBE": -1.6, "ωB97M-V": 3.9}}, {"celsius": 700, "log10_per_second": {"r²SCAN+rVV10": 4.1, "HSE06-D3(BJ)": null, "rev-vdW-DF2": 2.3, "RPBE": -1.0, "ωB97M-V": 3.6}}]}, {"of": "From the adsorbed complex over the saddle. The molecule can desorb instead, so this doesn't rank gases by how readily they react.", "rates": [{"celsius": 400, "log10_per_second": {"r²SCAN+rVV10": 10.7, "HSE06-D3(BJ)": 10.4, "rev-vdW-DF2": 9.8, "RPBE": null, "ωB97M-V": 9.6}, "spread_in_decades": 1.1}, {"celsius": 550, "log10_per_second": {"r²SCAN+rVV10": 11.1, "HSE06-D3(BJ)": 10.7, "rev-vdW-DF2": 10.3, "RPBE": null, "ωB97M-V": 10.1}, "spread_in_decades": 1.0}, {"celsius": 700, "log10_per_second": {"r²SCAN+rVV10": 11.3, "HSE06-D3(BJ)": 11.0, "rev-vdW-DF2": 10.6, "RPBE": null, "ωB97M-V": 10.5}, "spread_in_decades": 0.8}]}, {"of": "Backwards from the path's end over the saddle.", "rates": [{"celsius": 400, "log10_per_second": {"r²SCAN+rVV10": 7.7, "HSE06-D3(BJ)": 6.7, "rev-vdW-DF2": 7.2, "RPBE": 7.6, "ωB97M-V": 6.3}, "spread_in_decades": 1.4}, {"celsius": 550, "log10_per_second": {"r²SCAN+rVV10": 8.6, "HSE06-D3(BJ)": 7.9, "rev-vdW-DF2": 8.2, "RPBE": 8.5, "ωB97M-V": 7.5}, "spread_in_decades": 1.1}, {"celsius": 700, "log10_per_second": {"r²SCAN+rVV10": 9.3, "HSE06-D3(BJ)": 8.6, "rev-vdW-DF2": 9.0, "RPBE": 9.2, "ωB97M-V": 8.4}, "spread_in_decades": 0.9}]}]}, "states": {"about": "All of these are r²SCAN+rVV10's, unless a key names another method. An atom's number is its place in the cell, and a bonded neighbour is any atom within about 1.3 times the sum of the covalent radii, which at a saddle can be a mere contact. Energies count from the surface before the step, with any arriving gas far away. An imaginary wavenumber is from DFT's curvature along a direction that the optimiser's model gave, so its size is a lower limit. A slab's gap and edges are those of the whole thin slab at its k-points, surface states and underside included, so they aren't the material's own. Those points omit Γ, so they can overstate even the slab's gap, and serve only to compare states. Where a molecule has no bound empty level, its LUMO is a state of its box. The dipole is the whole cell's, and is positive where its positive end is on top.", "in_order": [{"state": "the surface before the step", "is": "a minimum", "bonded_neighbours_Å": {"Sb4": "Ga7 2.63, Ga8 2.63, Ga16 2.67", "Ga8": "Sb20 2.61, Sb5 2.63, Sb4 2.63"}, "bader_charges_e": {"Sb4": -0.29, "Ga8": 0.33}, "gap_eV": {"r²SCAN+rVV10": 1.35, "HSE06-D3(BJ)": 1.69}, "band_edges_from_the_vacuum_eV": {"r²SCAN+rVV10": {"highest_filled": -5.06, "lowest_empty": -3.72}, "HSE06-D3(BJ)": {"highest_filled": -5.2, "lowest_empty": -3.51}}, "dipole_e_Å": 0.03}, {"state": "the arriving gas", "is": "a molecule of ZnC₂H₆", "lengths_Å": {"Zn73–C74": 1.91}, "bonded_neighbours_Å": {"Zn73": "C78 1.91, C74 1.91", "C74": "H77 1.09, H75 1.09, H76 1.09, Zn73 1.91"}, "bader_charges_e": {"Zn73": 0.8, "C74": -0.37}, "homo_lumo_gap_eV": {"r²SCAN+rVV10": 5.88, "HSE06-D3(BJ)": 6.15}}, {"state": "the adsorbed complex", "is": "a minimum off the path, the lowest that was found with the gas whole, which may lie at another site", "energy_eV": -0.7, "lengths_Å": {"Zn73–C74": 1.94, "Zn73–Sb10": 3.25, "Zn73–Sb4": 3.59}, "bonded_neighbours_Å": {"Sb4": "Ga8 2.63, Ga7 2.63, Ga16 2.66", "Sb10": "Ga1 2.63, Ga2 2.63, Ga22 2.68", "Zn73": "C78 1.94, C74 1.94", "C74": "H76 1.09, H77 1.10, H75 1.10, Zn73 1.94"}, "bader_charges_e": {"Sb4": -0.3, "Sb10": -0.34, "Zn73": 0.78, "C74": -0.4, "sum over the atoms from the gas": -0.1}, "gap_eV": {"r²SCAN+rVV10": 1.39, "HSE06-D3(BJ)": 1.74}, "dipole_e_Å": 0.12}, {"state": "the path's start", "is": "a minimum", "energy_eV": -0.51, "lengths_Å": {"Zn73–Sb4": 3.21, "C74–Ga8": 2.48, "Zn73–C74": 2.01}, "other_bonds_since_the_reactants": "Sb5–Zn73 and Ga8–Zn73 formed"}, {"state": "the saddle", "is": "a saddle", "energy_eV": -0.48, "lengths_Å": {"Zn73–Sb4": 2.92, "C74–Ga8": 2.16, "Zn73–C74": 2.24}, "angles_deg": {"C74–Zn73–Sb4": 94, "Zn73–C74–Ga8": 69}, "imaginary_wavenumber_per_cm": 47, "bonded_neighbours_Å": {"Sb4": "Ga7 2.62, Ga16 2.64, Ga8 2.71, Zn73 2.92", "Ga8": "C74 2.16, Zn73 2.50, Sb20 2.60, Sb5 2.71, Sb4 2.71", "Zn73": "C78 1.93, C74 2.24, Ga8 2.50, Sb4 2.92, Sb5 2.95", "C74": "H76 1.09, H77 1.09, H75 1.10, Ga8 2.16, Zn73 2.24"}, "bader_charges_e": {"Sb4": -0.42, "Ga8": 0.47, "Zn73": 0.77, "C74": -0.5, "sum over the atoms from the gas": 0.0}, "gap_eV": {"r²SCAN+rVV10": 1.33, "HSE06-D3(BJ)": 1.69}, "dipole_e_Å": 0.15, "other_bonds_since_the_reactants": "Sb5–Zn73 formed"}, {"state": "the path's end", "is": "a minimum", "energy_eV": -1.2, "lengths_Å": {"Zn73–Sb4": 2.53, "C74–Ga8": 1.97, "Zn73–C74": 5.44}, "bonded_neighbours_Å": {"Sb4": "Zn73 2.53, Ga7 2.62, Ga16 2.66, Ga8 2.78", "Ga8": "C74 1.97, Sb5 2.65, Sb20 2.67, Sb4 2.78", "Zn73": "C78 1.93, Sb4 2.53", "C74": "H77 1.09, H75 1.09, H76 1.09, Ga8 1.97"}, "bader_charges_e": {"Sb4": -0.45, "Ga8": 0.69, "Zn73": 0.58, "C74": -0.39, "sum over the atoms from the gas": -0.16}, "gap_eV": {"r²SCAN+rVV10": 1.36, "HSE06-D3(BJ)": 1.72}, "dipole_e_Å": 0.19}]}, "structures": {"about": "Positions in Å of the reacting groups and the atoms that hold them, with the vacuum along +z. The slab is periodic in its plane, so two bonded atoms may be printed a cell apart. The minima and saddles are r²SCAN+rVV10's.", "the path's start": "Sb4 2.14 4.24 16.25; Sb5 6.50 4.24 16.25; Ga7 -0.01 5.57 15.54; Ga8 4.32 5.70 15.73; Ga16 2.15 2.99 13.91; Sb20 4.32 7.55 13.86; Zn73 4.33 5.32 18.34; C74 4.32 7.22 17.69; H75 4.24 7.56 18.74; H76 5.24 7.67 17.31; H77 3.46 7.68 17.19; C78 4.33 3.89 19.61; H79 4.32 2.93 19.09; H80 5.22 3.93 20.24; H81 3.45 3.94 20.25", "the saddle": "Sb4 2.17 4.27 16.21; Sb5 6.46 4.26 16.22; Ga7 -0.01 5.58 15.57; Ga8 4.32 5.87 15.81; Ga16 2.17 2.98 13.91; Sb20 4.32 7.56 13.84; Zn73 4.30 4.90 18.11; C74 4.30 7.07 17.60; H75 4.22 6.93 18.69; H76 5.22 7.64 17.46; H77 3.44 7.69 17.34; C78 4.33 3.88 19.75; H79 4.29 2.81 19.52; H80 5.25 4.08 20.30; H81 3.48 4.13 20.38", "the path's end": "Sb4 2.20 4.51 15.98; Sb5 6.47 4.22 16.32; Ga7 -0.12 5.64 15.47; Ga8 4.52 6.01 16.17; Ga16 2.16 2.97 13.81; Sb20 4.33 7.47 13.94; Zn73 1.13 2.67 17.35; C74 4.28 7.08 17.82; H75 4.24 6.40 18.68; H76 5.13 7.75 17.94; H77 3.37 7.67 17.77; C78 0.27 1.31 18.42; H79 -0.64 0.95 17.93; H80 0.93 0.47 18.62; H81 -0.03 1.76 19.37"}, "run_times": ["relaxations with the learned potential PET-MAD and D3(BJ) (72 atoms): 19 s on 8 vCPUs (AMD EPYC).", "search for the step's paths with the learned potential PET-MAD and D3(BJ) (81 atoms): 1,511 s on 16 vCPUs (AMD EPYC).", "r²SCAN+rVV10 relaxation in our DFT code, with the learned potential PET-MAD choosing the steps, 4 runs (72 to 81 atoms): 143 to 423 s each on 16 vCPUs (Intel Xeon).", "r²SCAN+rVV10 single point in our DFT code, with a search for lower electronic states, 7 runs (72 to 81 atoms): 155 to 487 s each on 16 vCPUs (AMD EPYC, Intel Xeon).", "r²SCAN+rVV10 relaxation of a molecule in our DFT code, with the learned potential PET-MAD choosing the steps (9 atoms): 16 s on 8 vCPUs (AMD EPYC).", "r²SCAN+rVV10 single point of a molecule in our DFT code, with a search for lower electronic states (9 atoms): 17 s on 8 vCPUs (AMD EPYC).", "r²SCAN+rVV10 search for saddles and their ends in our DFT code, with the learned potential PET-MAD choosing the steps (81 atoms): 1,472 s on 16 vCPUs (AMD EPYC).", "rev-vdW-DF2 single point of a molecule in our DFT code, with a search for lower electronic states (9 atoms): 94 s on 8 vCPUs (Intel Xeon).", "RPBE single point of a molecule in our DFT code, with a search for lower electronic states (9 atoms): 56 s on 8 vCPUs (Intel Xeon).", "HSE06-D3(BJ) single point of a molecule in our DFT code, with a search for lower electronic states (9 atoms): 121 s on 8 vCPUs (Intel Xeon).", "ωB97M-V single point of a molecule in our DFT code, with a search for lower electronic states (9 atoms): 247 s on 8 vCPUs (Intel Xeon).", "rev-vdW-DF2 single point in our DFT code, with a search for lower electronic states (72 atoms): 122 s on 16 vCPUs (Intel Xeon).", "RPBE single point in our DFT code, with a search for lower electronic states (72 atoms): 173 s on 16 vCPUs (AMD EPYC 9755).", "HSE06-D3(BJ) single point in our DFT code, with a search for lower electronic states (72 atoms): 30 s on one H100.", "ωB97M-V single point in our DFT code, with a search for lower electronic states (72 atoms): 83 s on one H100.", "rev-vdW-DF2 single points on 3 structures in our DFT code, with a search for lower electronic states (81 atoms): 627 s on 16 vCPUs (AMD EPYC 9755).", "RPBE single points on 3 structures in our DFT code, with a search for lower electronic states (81 atoms): 771 s on 16 vCPUs (Intel Xeon).", "HSE06-D3(BJ) single points on 3 structures in our DFT code, with a search for lower electronic states (81 atoms): 118 s on one H100.", "ωB97M-V single points on 3 structures in our DFT code, with a search for lower electronic states (81 atoms): 250 s on one H100.", "r²SCAN+rVV10 force constants by finite differences in our DFT code, 4 runs (72 to 81 atoms): 545 to 4,870 s each on 16 vCPUs (AMD EPYC, Intel Xeon).", "r²SCAN+rVV10 force constants by finite differences in our DFT code (9 atoms): 778 s on 8 vCPUs (Intel Xeon)."]}